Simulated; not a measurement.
{"material": "amorphous SiO₂/largely crystalline HfO₂ with an oxide layer of 50% Al and 50% Zr", "family": "dipole layers between amorphous silica and largely crystalline hafnia", "design": {"dopant": "Al", "codopant": "Zr", "share": 50}, "added_cations_1e14_per_cm2": {"Al": 3.63, "Zr": 3.63}, "method": "Learned potentials made this structure. NEP89 quenched the two films, and PET-MAD relaxed them, and then, with every mass set to 25 u, melted the middle of the stack at 5000 K, held it at 3200 K for 4.5 ps, cooled it to 1400 K in 9 ps and then to 100 K, and relaxed it. r²SCAN at 500 eV (PAW, Γ point, dipole correction) then relaxed it for up to 12 steps, towards 0.12 eV/Å. Atoms tagged 0 stayed where the potentials put them, and those tagged 2 moved as one body. The undoped stacks' and crystalline oxides' values were calculated beforehand in the DFT code, with the same PAW files. A threshold shift is the vacuum step of a blank, which is the same stack with a layer of HfO₂, less this stack's.", "check_against_measurements": "This method missed its check: for six elements, differences between mean shifts were 0.32 V off, where 0.25 was allowed and predicting no change gives 0.44. That supports a large change's direction, and not its size. The other quantities are unchecked. Measured with Al alone, in other stacks: +40 mV for each 10¹⁴/cm² (Suarez-Segovia et al., IEEE Electron Device Letters), and +0.12 V for 0.56 nm of its oxide (Zheng et al., IEEE Transactions on Electron Devices, 2022). No measured shift was compared for Zr.", "limits": "There is no silicon channel, gate metal or fixed charge, and the layer was put at the interface by hand. The potentials have no explicit long-range electrostatics. PET-MAD's energies favour large dipoles more than r²SCAN's do, so it probably exaggerates differences between layers. The slab's free faces can set its gap. The melt's height is fixed by an assumed volume for each oxide, which the added thickness mostly repeats.", "note": "This is one small glass. Its step scatters from glass to glass by 0.6 to 1.2 V, depending on the layer, so only the mean of many is a prediction. A state's shares are as the DFT code divides it among the atoms, and another division would give other shares.", "zero_of_the_shifts": "The blank only adds HfO₂ to HfO₂, which should shift nothing, yet its vacuum step lies 0.26 ± 0.05 V from that of the stack with no layer, for an unknown cause. So the zero of these shifts is unsure by about that much, and those from the blank were mostly more negative than the measured ones.", "threshold_shift_of_all_cells_V": {"mean": 0.092, "standard_error": 0.076, "cells": 128, "mean_from_the_stack_with_no_layer": 0.357}, "r2SCAN": {"vacuum_step_hafnia_less_silica_eV": -2.206, "slab_gap_eV": 4.044, "highest_filled_state_shares": {"Si": 0.03, "O": 0.96, "Hf": 0.0, "Al": 0.0, "Zr": 0.0}, "lowest_empty_state_shares": {"Si": 0.01, "O": 0.29, "Hf": 0.05, "Al": 0.0, "Zr": 0.65}, "threshold_shift_V": 0.365, "largest_force_left_eV_per_angstrom": 0.081, "dopants": {"Al": {"effective_coordination_number": 4.0, "oxygen_bond_angstrom": 1.778, "share_of_its_oxygens_on_Si": 0.33, "share_of_its_oxygens_on_Hf": 0.6}, "Zr": {"effective_coordination_number": 5.26, "oxygen_bond_angstrom": 2.107, "share_of_its_oxygens_on_Si": 0.47, "share_of_its_oxygens_on_Hf": 0.42}}, "Si_O_Si_bridges": 41, "oxygens_on_one_Si": 14, "O_O_bonds": 0}, "structure_from_the_learned_potentials": {"cell_angstrom": [10.5, 10.5, 29.0], "elements": "Si O O O O Si Si O O O Si O Si O O Si Si O Si Si O O O O O O O Si O O Si O O O O O O O Si O Si Si O O Si O Si O O O O Si O O O O Si O O O Si O O Si O O Si O O Si Si Si O O O O Hf O O Hf Hf O O O O O Hf O O O O O Hf O O O Hf O O O O O O Hf O O Hf Hf Hf O O O O O Hf O O Hf Hf Hf O O Hf O O Hf O O O O Hf Hf O O Hf O Hf O Hf Hf O Hf Hf O O Al O O O Al O Al O O O Zr O Zr O Zr Zr O O O Al O", "tags": "1111101001001000110101010100110100111100100110101001001000011110010110111121112112111211121211222122111121221212211111122222212121221122221222221111111111111111111111", "positions_angstrom": [[8.612, 4.697, 15.045], [8.419, 8.899, 11.99], [2.391, 7.391, 12.217], [10.278, 0.187, 12.453], [8.932, 3.156, 15.37], [1.683, 9.349, 5.952], [9.532, 6.053, 9.567], [3.358, 4.165, 8.548], [4.925, 0.256, 5.709], [8.989, 6.392, 11.035], [9.61, 0.079, 6.136], [5.833, 0.377, 8.176], [6.081, 1.644, 12.937], [0.012, 7.313, 8.828], [5.95, 8.423, 5.38], [5.747, 9.278, 8.446], [9.066, 2.973, 9.691], [5.253, 3.057, 12.854], [7.364, 8.308, 6.224], [8.541, 3.274, 12.554], [2.105, 6.207, 7.795], [4.44, 5.121, 14.301], [8.967, 1.576, 5.958], [10.1, 2.804, 12.67], [4.511, 8.769, 7.501], [5.675, 9.028, 10.04], [7.072, 8.589, 7.807], [4.584, 9.181, 5.907], [10.091, 1.83, 10.285], [3.682, 10.112, 11.406], [1.116, 0.447, 8.257], [6.006, 5.654, 12.228], [8.209, 4.13, 6.648], [3.106, 8.949, 5.229], [2.19, 9.759, 14.454], [3.464, 4.857, 12.045], [8.109, 3.357, 10.982], [5.983, 0.761, 11.564], [8.014, 2.541, 6.88], [8.266, 6.064, 8.549], [9.457, 9.452, 13.052], [0.682, 6.831, 7.424], [0.907, 7.991, 6.345], [1.825, 1.535, 11.8], [5.3, 9.777, 11.449], [1.533, 2.036, 8.242], [0.208, 1.587, 11.781], [8.243, 2.182, 8.452], [1.605, 5.435, 10.38], [2.145, 10.183, 7.264], [6.48, 2.259, 6.472], [2.696, 0.694, 10.7], [10.131, 0.107, 7.694], [10.202, 5.732, 6.768], [5.713, 0.579, 14.105], [7.892, 6.78, 6.055], [8.597, 5.654, 6.999], [3.987, 2.076, 7.282], [8.492, 9.428, 5.816], [2.625, 7.217, 14.937], [4.88, 4.653, 12.802], [3.712, 6.446, 9.978], [9.866, 4.385, 9.389], [5.31, 1.259, 6.913], [0.48, 10.253, 5.258], [3.529, 1.8, 9.843], [3.064, 2.584, 8.48], [1.585, 10.441, 9.749], [5.824, 8.757, 12.636], [2.675, 5.5, 9.115], [2.793, 6.144, 11.33], [3.998, 6.318, 15.256], [6.152, 5.874, 17.987], [2.915, 2.543, 16.587], [1.994, 9.292, 21.958], [9.079, 10.409, 18.034], [7.03, 9.583, 18.158], [9.532, 7.625, 17.781], [8.992, 9.292, 21.956], [3.772, 9.456, 18.559], [2.131, 6.64, 19.612], [3.744, 8.966, 23.77], [1.868, 0.21, 18.115], [5.388, 8.324, 18.131], [0.164, 0.162, 20.092], [1.99, 1.319, 21.756], [8.804, 1.326, 16.122], [0.226, 2.662, 19.319], [3.869, 5.452, 19.876], [5.493, 4.04, 21.956], [3.414, 2.708, 19.494], [8.994, 4.044, 21.959], [5.556, 6.879, 19.648], [5.372, 0.344, 18.327], [3.743, 1.273, 23.71], [0.242, 6.525, 23.721], [3.745, 10.404, 22.239], [8.351, 4.679, 13.389], [7.243, 6.524, 23.715], [1.994, 4.043, 21.954], [0.349, 7.898, 19.888], [7.296, 0.16, 20.01], [3.633, 0.254, 20.157], [5.358, 1.802, 19.656], [0.246, 3.714, 23.769], [3.724, 7.962, 19.982], [5.493, 7.819, 23.346], [0.242, 10.406, 22.24], [7.277, 4.144, 18.429], [7.242, 3.714, 23.771], [0.294, 5.424, 20.206], [0.242, 8.967, 23.769], [8.991, 1.32, 21.759], [1.752, 4.953, 18.25], [3.547, 3.995, 17.798], [8.363, 2.371, 17.802], [5.453, 3.254, 18.132], [8.877, 1.408, 19.58], [9.052, 6.726, 19.596], [8.992, 7.82, 23.347], [8.994, 6.571, 21.762], [3.744, 6.523, 23.718], [5.492, 2.568, 23.345], [5.491, 1.319, 21.76], [0.243, 1.273, 23.712], [1.856, 1.463, 19.716], [7.241, 8.965, 23.77], [3.814, 5.636, 16.688], [5.491, 6.567, 21.762], [0.543, 8.886, 16.274], [8.993, 2.568, 23.345], [1.992, 7.821, 23.35], [0.262, 1.146, 16.005], [7.257, 5.431, 20.129], [0.244, 5.158, 22.247], [5.494, 9.29, 21.954], [3.744, 5.157, 22.245], [7.244, 1.272, 23.717], [0.265, 9.192, 18.373], [7.244, 5.156, 22.244], [1.992, 6.571, 21.765], [1.993, 2.568, 23.342], [7.244, 10.406, 22.243], [3.743, 3.714, 23.77], [7.634, 2.084, 13.201], [0.217, 4.338, 18.822], [8.677, 9.904, 14.479], [7.452, 8.143, 16.487], [3.506, 9.716, 16.529], [6.487, 6.623, 16.431], [9.749, 5.828, 15.36], [1.808, 8.312, 13.541], [7.313, 5.128, 15.936], [2.184, 8.007, 17.956], [9.159, 4.998, 18.342], [9.403, 7.752, 15.644], [7.438, 7.978, 19.556], [7.493, 7.061, 12.227], [7.098, 0.106, 16.309], [2.165, 0.79, 15.968], [6.596, 9.314, 14.693], [0.007, 8.289, 13.631], [7.219, 2.744, 19.953], [7.782, 7.455, 14.145], [2.28, 8.5, 16.139], [5.253, 7.379, 15.369]]}, "structure_after_r2SCAN": {"cell_angstrom": [10.5, 10.5, 29.0], "elements": "Si O O O O Si Si O O O Si O Si O O Si Si O Si Si O O O O O O O Si O O Si O O O O O O O Si O Si Si O O Si O Si O O O O Si O O O O Si O O O Si O O Si O O Si O O Si Si Si O O O O Hf O O Hf Hf O O O O O Hf O O O O O Hf O O O Hf O O O O O O Hf O O Hf Hf Hf O O O O O Hf O O Hf Hf Hf O O Hf O O Hf O O O O Hf Hf O O Hf O Hf O Hf Hf O Hf Hf O O Al O O O Al O Al O O O Zr O Zr O Zr Zr O O O Al O", "tags": "1111101001001000110101010100110100111100100110101001001000011110010110111121112112111211121211222122111121221212211111122222212121221122221222221111111111111111111111", "positions_angstrom": [[8.577, 4.679, 15.002], [8.375, 8.889, 11.954], [2.387, 7.383, 12.197], [10.232, 0.194, 12.427], [8.902, 3.142, 15.34], [1.683, 9.349, 5.952], [9.536, 6.052, 9.558], [3.358, 4.165, 8.548], [4.925, 0.256, 5.709], [8.987, 6.382, 11.03], [9.61, 0.079, 6.136], [5.833, 0.377, 8.176], [6.07, 1.63, 12.904], [0.012, 7.313, 8.828], [5.95, 8.423, 5.38], [5.747, 9.278, 8.446], [9.059, 2.981, 9.674], [5.23, 3.032, 12.83], [7.364, 8.308, 6.224], [8.522, 3.269, 12.517], [2.105, 6.207, 7.795], [4.413, 5.069, 14.299], [8.967, 1.576, 5.958], [10.083, 2.814, 12.642], [4.511, 8.769, 7.501], [5.656, 9.015, 10.036], [7.072, 8.589, 7.807], [4.584, 9.181, 5.907], [10.079, 1.835, 10.263], [3.661, 10.119, 11.41], [1.116, 0.447, 8.257], [5.977, 5.634, 12.227], [8.209, 4.13, 6.648], [3.106, 8.949, 5.229], [2.162, 9.721, 14.408], [3.438, 4.84, 12.046], [8.09, 3.366, 10.953], [5.978, 0.746, 11.536], [8.014, 2.541, 6.88], [8.266, 6.064, 8.549], [9.421, 9.446, 13.007], [0.682, 6.831, 7.424], [0.907, 7.991, 6.345], [1.8, 1.535, 11.795], [5.273, 9.774, 11.433], [1.533, 2.036, 8.242], [0.183, 1.59, 11.757], [8.243, 2.182, 8.452], [1.598, 5.43, 10.372], [2.145, 10.183, 7.264], [6.48, 2.259, 6.472], [2.678, 0.702, 10.697], [10.131, 0.107, 7.694], [10.202, 5.732, 6.768], [5.712, 0.57, 14.075], [7.892, 6.78, 6.055], [8.597, 5.654, 6.999], [3.987, 2.076, 7.282], [8.492, 9.428, 5.816], [2.571, 7.173, 14.901], [4.855, 4.625, 12.792], [3.714, 6.433, 9.986], [9.866, 4.386, 9.377], [5.31, 1.259, 6.913], [0.48, 10.253, 5.258], [3.519, 1.802, 9.849], [3.064, 2.584, 8.48], [1.574, 10.439, 9.75], [5.779, 8.75, 12.622], [2.675, 5.5, 9.115], [2.783, 6.125, 11.323], [3.947, 6.283, 15.222], [6.122, 5.839, 17.928], [2.869, 2.502, 16.535], [1.959, 9.282, 21.9], [9.049, 10.389, 17.976], [7.001, 9.548, 18.108], [9.474, 7.621, 17.739], [8.958, 9.282, 21.899], [3.743, 9.419, 18.51], [2.097, 6.605, 19.554], [3.71, 8.955, 23.713], [1.822, 0.184, 18.056], [5.359, 8.292, 18.085], [0.135, 0.134, 20.04], [1.955, 1.309, 21.699], [8.754, 1.295, 16.059], [0.186, 2.632, 19.266], [3.839, 5.421, 19.843], [5.458, 4.03, 21.899], [3.374, 2.677, 19.427], [8.959, 4.034, 21.902], [5.524, 6.844, 19.59], [5.341, 0.31, 18.285], [3.708, 1.263, 23.653], [0.208, 6.515, 23.664], [3.71, 10.394, 22.182], [8.32, 4.666, 13.354], [7.209, 6.514, 23.658], [1.96, 4.033, 21.897], [0.314, 7.868, 19.839], [7.265, 0.138, 19.955], [3.586, 0.228, 20.099], [5.326, 1.772, 19.596], [0.211, 3.704, 23.712], [3.684, 7.932, 19.929], [5.458, 7.809, 23.289], [0.208, 10.396, 22.183], [7.239, 4.103, 18.372], [7.207, 3.704, 23.714], [0.251, 5.391, 20.145], [0.208, 8.957, 23.712], [8.956, 1.31, 21.702], [1.727, 4.901, 18.219], [3.509, 3.943, 17.726], [8.321, 2.333, 17.746], [5.416, 3.214, 18.074], [8.847, 1.382, 19.521], [9.013, 6.695, 19.536], [8.958, 7.81, 23.29], [8.96, 6.561, 21.705], [3.71, 6.513, 23.661], [5.458, 2.558, 23.288], [5.456, 1.309, 21.702], [0.208, 1.263, 23.655], [1.821, 1.436, 19.655], [7.207, 8.955, 23.713], [3.768, 5.624, 16.667], [5.456, 6.557, 21.705], [0.516, 8.859, 16.234], [8.959, 2.558, 23.288], [1.958, 7.811, 23.293], [0.208, 1.103, 15.946], [7.22, 5.403, 20.073], [0.209, 5.148, 22.19], [5.46, 9.28, 21.897], [3.71, 5.147, 22.188], [7.209, 1.262, 23.66], [0.228, 9.166, 18.327], [7.209, 5.145, 22.187], [1.957, 6.561, 21.708], [1.959, 2.558, 23.285], [7.21, 10.396, 22.186], [3.708, 3.704, 23.713], [7.622, 2.073, 13.165], [0.18, 4.304, 18.766], [8.64, 9.869, 14.442], [7.411, 8.099, 16.43], [3.462, 9.675, 16.49], [6.444, 6.586, 16.372], [9.704, 5.822, 15.321], [1.768, 8.281, 13.507], [7.263, 5.097, 15.87], [2.145, 7.963, 17.912], [9.124, 4.966, 18.287], [9.36, 7.744, 15.594], [7.4, 7.945, 19.513], [7.461, 7.047, 12.175], [7.049, 0.066, 16.27], [2.11, 0.749, 15.906], [6.538, 9.28, 14.647], [-0.03, 8.281, 13.584], [7.188, 2.718, 19.902], [7.745, 7.438, 14.096], [2.244, 8.457, 16.102], [5.203, 7.348, 15.322]]}, "run_times": ["melt and quench of 2 cells with the learned potential PET-MAD, 64 runs (166 atoms): 2,160 to 4,729 s each on 4 vCPUs (Intel Xeon).", "r²SCAN relaxation, 128 runs (166 atoms): 83 to 837 s each on 16 vCPUs (AMD EPYC, Intel Xeon).", "HSE06 single point, 4 runs (166 atoms): 379 to 714 s each on 16 vCPUs (AMD EPYC, Intel Xeon)."]}